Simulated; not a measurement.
{"formula": "BaZrGeO5", "space_group": "C2/c", "property": "surface energy and band edges", "of": {"face": "(1 3 0)", "termination": "2 O, with O at 0.52 Å beneath it as cut"}, "method": {"name": "r²SCAN on a slab, with HSE06 for the band edges that are marked so", "program": "dft", "known_error": "In our tests on ten faces, ionisation energies were on average 0.4 eV off in HSE06 and 0.8 in r²SCAN, and up to 1.1 and 1.7 too low (MgO), and seven faces' affinities 0.3 and 0.4 eV off on average, and up to 0.9 and 1.2; the surface energy is untested."}, "notes": ["The band edges are the crystal's own, and leave out the face's states in the gap.", "The cut parts a slightly buckled plane of atoms, and a face that ends in the whole plane can have very different values.", "The cut breaks 9.6 Ba–O (2.55 to 2.72 Å) and 7.2 Zr–O (2.16 Å) bonds per nm², for the two new faces together.", "The slab is bare and stoichiometric. A learned potential (PET-OMat) chose its cut and starting positions, from which r²SCAN relaxed it, with its middle held. A reconstruction may have been missed.", "The remaining notes are on the crystal's structure and ground state.", "The gap in r²SCAN is typically 20 to 30% too narrow, by our tests."], "values": {"surface_energy_J_per_m2": 1.13, "ionisation_energy_eV": 6.7, "electron_affinity_eV": 2.48, "ionisation_energy_hse06_eV": 7.5, "electron_affinity_hse06_eV": 2.15, "gap_at_face_eV": 3.19, "filled_surface_states_above_valence_top_eV": 1.03, "tensile_surface_stress_averaged_over_directions_N_per_m": 1.2, "outer_atoms_move_out_from_slab_middle_A": {"O": -0.24}}, "structure": {"cell": {"a": 7.156, "b": 9.597, "c": 7.636, "beta": 113.46}, "sites": [["Ba", "4e", 0, 0.332, 0.25], ["Zr", "4a", 0, 0, 0], ["Ge", "4e", 0, 0.687, 0.25], ["O", "4e", 0, 0.0661, 0.25], ["O", "8f", 0.0914, 0.207, 0.6117], ["O", "8f", 0.1903, 0.425, 0.9054]], "relaxed_in": "r²SCAN", "starting_structure": "a calculated one from the Alexandria database", "slab": {"atoms": 96, "thickness_A": 17.3, "surface_cell": {"a": 7.64, "b": 11.46, "gamma": 107.1}}}, "ground_state": {"method": "r²SCAN", "program": "dft", "energy_above_hull_meV_per_atom": 13, "magnetic_order": "none"}, "run_times": {"this_property": ["The learned potential PET-OMat, first guess at the structure, which DFT may not use (16 atoms): 11 s on 4 vCPUs (AMD EPYC).", "The learned potential PET-OMat, screening and relaxations of candidate slabs, 3 runs (at most 128 atoms): from 2.2 min (1 face) to 10 min (15 faces) on 16 vCPUs (Intel Xeon), summing to 15 min.", "r²SCAN relaxation in a fixed cell, 6 runs (cell with vacuum): from 21 s (32 atoms, 9 k-points, 7 steps) to 90 s (96 atoms, 6 k-points, 10 steps) on 16 vCPUs, summing to 5.3 min.", "r²SCAN single point, 8 runs (cell with vacuum): from 14 s (64 atoms, 4 k-points) to 38 s (96 atoms, 6 k-points) on 16 vCPUs, summing to 3.2 min.", "r²SCAN single point, 4 runs: from 13 s (16 atoms, 72 k-points) to 32 s (32 atoms, 6 k-points, cell with vacuum) on 4 vCPUs, summing to 75 s.", "r²SCAN single point with band energies, 3 runs (cell with vacuum): from 35 s (48 atoms, 12 k-points, bands at 29 k-points) to 83 s (96 atoms, 6 k-points, bands at 17 k-points) on 16 vCPUs (AMD EPYC), summing to 3.2 min.", "r²SCAN single point with band energies, 2 runs (16 atoms, bands at 1 k-point): 8 s (24 k-points) and 11 s (30 k-points) on 4 vCPUs.", "HSE06 single point with band energies (16 atoms, 24 k-points, bands at 2 k-points): 12 s on 16 vCPUs (AMD EPYC).", "HSE06 single point, 3 runs (cell with vacuum): from 46 s (32 atoms, 6 k-points) to 97 s (64 atoms, 4 k-points) on 16 vCPUs (AMD EPYC), summing to 3.3 min.", "Together these used 8.2 vCPU-hours.", "These runs were for 3 cuts of its faces together."]}}